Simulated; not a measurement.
{"formula": "MgB2O(OH)6", "space_group": "P4_2/n", "property": "refractive index and optical absorption", "method": {"name": "r²SCAN by independent particles, moved to HSE06's gap, without excitons, local fields, phonons or spin–orbit coupling", "program": "dft", "known_error": "In our tests on 54 crystals with direct gaps over 1.2 eV, it missed the refractive index measured below the gap by 3% on average, while Abbe numbers were about a quarter too high, and absorption near the edge was often only half the measured."}, "notes": ["The onsets share the error of HSE06's gap. In our tests on 19 crystals other than halides to which it gave over 6 eV, HSE06 missed the measured gap, mostly an edge of absorption, by 0.65 eV on average, and was usually too narrow.", "The remaining notes are on the crystal's structure and ground state.", "A measured crystal that otherwise matches it is reported with a distortion to a lower symmetry, which the calculated one lacks.", "The gap in r²SCAN is typically 20 to 30% too narrow, by our tests."], "structure": {"origin_choice": 2, "cell": {"a": 7.59, "c": 8.16}, "sites": [["Mg", "4c", 0, 0, 0], ["H", "8g", 0.0569, 0.1209, 0.295], ["H", "8g", 0.1131, 0.1521, 0.5607], ["H", "8g", 0.115, 0.7132, 0.098], ["B", "8g", 0.1302, 0.6372, 0.8568], ["O", "4e", 0.75, 0.25, 0.2325], ["O", "8g", 0.0125, 0.4093, 0.2587], ["O", "8g", 0.0149, 0.2315, 0.5822], ["O", "8g", 0.0444, 0.7311, 0.9982]], "relaxed_in": "r²SCAN", "starting_structure": "a measured one from the Crystallography Open Database"}, "values": {"refractive_index_at_long_wavelengths": 1.55, "electronic_permittivity": 2.41, "refractive_index_at_589_nm": 1.56, "birefringence_at_long_wavelengths": 0.004, "birefringence_at_589_nm": 0.004, "abbe_number": 98, "onset_of_direct_absorption_at_1_per_μm_eV": 7.99, "onset_above_band_gap_eV": 0.39, "onset_of_direct_absorption_at_10_per_μm_eV": 8.88, "direct_absorption_at_589_nm_per_μm": 0, "efficiency_of_an_ideal_solar_cell_0.5_μm_thick_by_direct_absorption_percent": 0.0}, "measured": ["Measured on MgB2O4(H2O)3 (pinnoite, P42): refractive index 1.565 (at 589 nm, single tabulated value).", "Measured on MgB2O(OH)6 (pinnoite, P42): size of the birefringence 0.01 (single crystal, at 589 nm)."], "ground_state": {"method": "r²SCAN", "program": "dft", "energy_above_hull_meV_per_atom": 0, "magnetic_order": "none"}, "notes_on_the_results": {"notes": ["Every transition is moved up by 1.26 eV, which makes the least direct gap 7.67 eV, as in HSE06. The band gap in HSE06 is 7.60 eV, and without phonons nothing is absorbed between the two.", "The transition across r²SCAN's least direct gap, at Γ, is forbidden or nearly so: its Kane energy 2|p|²/m is under 0.01 eV. The first transition at that point whose mean Kane energy is 1 eV or more lies 0.32 eV higher.", "Direct absorption that is under 1 per μm, but can still matter in a thick piece, begins at the least direct gap of 7.67 eV.", "The polarisations' onsets lie close together: their spread, from where one reaches 1 per μm to where all do, is 0.01 eV.", "The remaining notes are on the crystal's structure and ground state.", "The crystal's relaxation began in space group P4_2 with 64 atoms in the primitive cell, and ended within 0.03 Å of the higher symmetry of space group P4_2/n."]}, "run_times": {"this_property": ["HSE06 single point with band energies (64 atoms, 3×3×3 k-mesh, bands at 5 k-points): 49 s on 16 vCPUs (AMD EPYC).", "r²SCAN single point with independent-particle optics (64 atoms, 36 k-points, 18-point k-mesh for the optics, 266 bands, k·p interpolation between the k-points): 41 s on 16 vCPUs (AMD EPYC).", "r²SCAN single point with independent-particle optics (64 atoms, 36 k-points, 1 k-point for the optics, 100 empty bands): 16 s on 16 vCPUs (AMD EPYC).", "Together these used 28 vCPU-minutes."]}}